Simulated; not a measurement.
{"formula": "Ca3Al2P4", "space_group": "C2/c", "property": "point defect", "of": {"defect": "Si on Al's site"}, "method": {"name": "HSE06 supercell at one k-point, with the atoms held where r²SCAN left them after a search in PBEsol, and corrected for its size", "program": "VASP 6.6.1, with our DFT code for the band gap and the permittivities, and pydefect 0.10.1 for the correction", "known_error": "Twenty donors' levels were 0.13 eV from measured ones on average, but the eight deeper than 0.1 eV were 0.3 off and the worst 1.2."}, "notes": ["Charges from +1 to −1 were calculated, in a supercell of 54 atoms whose images lie 9.8 Å apart. There, at one mean-value k-point, away from Γ, VASP relaxed twelve defect structures with PBEsol, and then, with r²SCAN, the best at each charge that the defect held. A relaxation stops, often at its first step in the second functional, once it is predicted to gain under 4 meV more in the first or 8 meV in the second, and that gain is counted. One that runs out of steps may have up to 50 meV left. The size correction (after Kumagai and Oba) uses a static permittivity of 14 to 22 by axis.", "Only the nearest neighbours are listed, so longer bonds may be left out.", "The remaining notes are on the crystal's structure and ground state.", "The gap in r²SCAN is typically 20 to 30% too narrow, by our tests."], "caution": "Some of these results are doubtful; see the notes after them.", "structure": {"cell": {"a": 12.631, "b": 9.821, "c": 6.46, "beta": 90.39}, "sites": [["Ca", "4e", 0, 0.0986, 0.25], ["Ca", "8f", 0.1206, 0.3708, 0.972], ["Al", "8f", 0.2037, 0.124, 0.5892], ["P", "8f", 0.1136, 0.3281, 0.4765], ["P", "8f", 0.1558, 0.0859, 0.9359]], "relaxed_in": "r²SCAN", "starting_structure": "a calculated one from the Materials Project"}, "values": {"host_band_gap_eV": 1.93, "stable_charges": [1, -1], "further_charges_may_be_stable": true, "transition_levels": [{"charges": "+1/-1", "above_valence_band_eV": 1.86, "below_conduction_band_eV": 0.07}]}, "ground_state": {"method": "r²SCAN", "program": "our DFT code", "energy_above_hull_meV_per_atom": 0, "magnetic_order": "none"}, "notes_on_the_results": {"notes": ["VASP then ran HSE06 on four of the defect's structures and on the perfect cell, with the atoms held. Those are the states that were stable in r²SCAN or might become so, and the hybrid hasn't tested any other charge. The valence-band top is the perfect cell's highest level, moved by r²SCAN's step from its k-point to the true top, and the gap of 1.9 eV is HSE06's by our DFT code.", "As the Fermi level rises through the gap, the defect's charge goes from +1 to −1. (+1/−1) lies 1.86 eV above the valence-band top and 0.07 eV below the conduction-band bottom. It takes more than one electron at once, but there the charge 0 lies 0.02 eV higher, so near that a negative U isn't shown.", "Counting from the valence-band top, the study from r²SCAN's energies, in the same gap, has (+1/0) at 1.69 eV. That study's energy at a charge of 0 isn't plain r²SCAN's, whose self-interaction tends to spread a carrier. The trapped electron's energy is taken from its orbital, as calculated in the same structure without that carrier. Not all of that study's levels are settled.", "At a charge of +1, it has 4 P at 2.25 to 2.30 Å, where Al had 4 P at 2.35 to 2.41 Å. At a charge of −1, it has 3 P at 2.25 to 2.31 Å, where Al had 4 P at 2.35 to 2.41 Å (of which 1 P is now 2.92 Å away).", "No starting structure put a second electron into the first one's distortion, so a state with two may lie lower than any here, which would deepen its level or add one.", "The level (+1/−1) lies so near the conduction-band bottom that the charge −1 may not be stable."]}, "run_times": {"this_property": ["Our DFT code, r²SCAN single point (18 atoms, 24 k-points): 9 s on 4 vCPUs (Intel Xeon Platinum 8375C).", "Our DFT code, HSE06 single point with band energies (18 atoms, 36 k-points, bands at 1 k-point): 3.3 min on 16 vCPUs (AMD EPYC).", "Our DFT code, r²SCAN single point with band energies (18 atoms, 50 k-points, bands at 4 k-points): 17 s on 4 vCPUs (Intel Xeon 6975P-C).", "Our DFT code, r²SCAN DFPT Γ-point phonons, permittivity and Born charges with their ground state (18 atoms, 48 k-points, further k-points of its own for the field's response): 5.5 min on 4 vCPUs (Intel Xeon 6975P-C).", "pydefect, finite-size charge corrections, 21 runs: 2 to 3 s each on 4 vCPUs (AMD EPYC), summing to 60 s.", "Its runs, timed or not, include those on the perfect crystal, and the semilocal search for the defect's structures."]}}